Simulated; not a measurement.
{"subject": "SiGe with Se on 3.12% of the Si sites (7.3×10²⁰ cm⁻³)", "series": ["Dopants on 3.12% of the Si sites of SiGe (7.3×10²⁰ cm⁻³)", "Se on Si in SiGe"], "host": {"name": "SiGe", "space_group": "F-43m", "conventional_vectors_ang": {"a": [5.547, 0.0, 0.0], "b": [0.0, 5.547, 0.0], "c": [0.0, 0.0, 5.547]}, "about": "Its lattice was relaxed beforehand in our DFT code, with r²SCAN. It's an ordered model of an alloy whose real crystals are usually disordered.", "conduction_edge_at": "0.83 of the way from Γ to X", "valence_edge_at": "Γ"}, "cell": {"about": "One neutral dopant in a periodic cell with the undoped lattice, so the dopants form an ordered array, all of them substitutional, with no pairs, clusters or compensating defects. It doesn't show whether so much can be dissolved, or how much of it would be active in a real sample. In particular, one neutral dopant can't form a negative DX centre by taking another's electron.", "formula": "Ge32Si31Se", "nearest_dopants_apart_ang": 11.1, "vectors_ang": [[11.094, 0.0, 0.0], [0.0, 11.094, 0.0], [0.0, 0.0, 11.094]]}, "structure": {"method": "r²SCAN in VASP 6.6.1 (our patched build), on a k-mesh of 3×3×3, through Γ, with our own optimiser. PBEsol first relaxed 6 starts with no symmetry in a cell of 64 atoms: the dopant on its site, with its neighbours moved out or in, with a bond broken in either of two ways, and shaken. r²SCAN then relaxed the lowest few there, each with the symmetry that it nearly had, and the best once more with no symmetry and a bond stretched. A form with less symmetry is taken only if it's lower by about 0.03 eV. In r²SCAN, a dopant whose valence differs from the replaced atom's began with a moment, and unless one is given lost it, or was lower without it. A hybrid's own relaxation, which wasn't run, might trap a carrier that this leaves free.", "known_error": "The search can miss a lower form for a dopant with two or more spare electrons. ", "site": "Si site, beside 4 Ge", "point_group": "-43m", "keeps_the_site's_symmetry": true, "dopant's_move_ang": 0.0, "bonds_ang": ["Ge 2.602", "Ge 2.602", "Ge 2.602", "Ge 2.602"], "the_replaced_atom's_bonds_ang": ["Ge 2.402", "Ge 2.402", "Ge 2.402", "Ge 2.402"], "atoms_near_the_dopant_ang": ["Se 0.000 0.000 0.000", "Ge -1.502 -1.502 -1.502", "Ge -1.502 1.502 1.502", "Ge 1.502 -1.502 1.502", "Ge 1.502 1.502 -1.502", "Si 0.013 2.793 2.793", "Si -0.013 2.793 -2.793", "Si -0.013 -2.793 2.793", "Si 0.013 -2.793 -2.793", "Si 2.793 0.013 2.793", "Si 2.793 -0.013 -2.793", "Si 2.793 2.793 0.013", "Si 2.793 -2.793 -0.013", "Si -2.793 -0.013 2.793", "Si -2.793 0.013 -2.793", "Si -2.793 2.793 -0.013", "Si -2.793 -2.793 0.013"], "other_forms": [{"energy_over_it_eV": 0.45, "site": "Si site, beside 4 Ge", "point_group": "3m", "keeps_the_site's_symmetry": false, "dopant's_move_ang": 1.02, "bonds_ang": ["Ge 2.478", "Ge 2.478", "Ge 2.478", "Ge 3.190"]}]}, "lattice_strain": {"method": "r²SCAN in VASP 6.6.1 (our patched build): the doped cell's stress, less the undoped cell's and corrected for the plane waves' cutoff and the forces left on its atoms, over the host's stiffness. This is the strain that would free the cell, to first order, averaged over the dopant's orientations. It includes the free carriers' own effect. The bands below are at the undoped lattice, and the gap's further change is the undoped host's under this strain, in r²SCAN.", "known_error": "Against measured lattices, for 17 dopants in Si, Ge, diamond, GaAs, GaSb and two oxides, the median error in the strain over the dopants' density was 0.25 Å³, or 9%, with every sign right, which passed our check. In those oxides, Nb's in SrTiO₃ was 1% too large, and Sn's in In₂O₃ 37% too small. It has no layered host.", "mean_linear_strain_percent": 0.2, "linear_strain_over_the_dopants'_density_ang3": 2.73, "gap's_further_change_eV": 0.009}, "bands": {"method": "Each method is a self-consistent run in VASP 6.6.1 (our patched build) on the structure above, with a Gaussian smearing of 0.08 eV and no spin–orbit coupling. Our own script unfolds its orbitals by projecting them on the host's Bloch states. A doped cell's band edge is where most of the weight of the host's edge state has gone, so the dopant's own states may lie in the gap beyond it. Where the dopant splits degenerate states, an edge or valley is the mean of those that fold onto one k-point of the cell. Changes are from the same cell with no dopant, and an edge's own shift is against the mean potential at the cores of the host's atoms beyond the dopant's neighbours. A share on an atom is that of the weight within all the atoms' spheres. Carriers count as free where over half of their orbital (or 35%, if that gives a whole number of them) lies on the host's few states nearest the edge, or nearly all on its nearest dozen, and the edge itself holds some. Two filled orbitals that share one such state evenly count as one. The plane waves reach 330 eV, with the PAW files Ge_GW, Se_GW and Si_GW. Levels are from the doped cell's valence edge, and their ranges are over the k-points that were run. The dopant's own are the states with over a quarter of their weight on it, within the energies that were looked at. For these levels, an edge that isn't well defined is taken as the undoped cell's, aligned by the potential at the cores, or, in a cell with no free carriers or partly filled band, as its lowest empty level, if that is higher.", "known_error": "Which of a dopant's carriers are bound, and its own levels, weren't checked against measurements, and one dopant in a cell can't be a mixture of charge states. Mo on 6.25% of In₂O₃'s In sites has no free electrons here in HSE06, though measured Mo-doped films have 2 to 5×10²⁰ cm⁻³. In our tests on F in ZnO and Al in Si, a cutoff of 620 eV with finer grids moved the meta-GGAs' change of gap, Fermi level and mass by at most 1%. For Al in 54 atoms of Si, a finer k-mesh moved HSE06's by 3%, 1% and under 1%. The array's shape matters. For 147 dopants in two shapes of cell, scaled to one concentration, r²SCAN's change of gap differed by a median of 0.012 eV (28% of it), and for one in ten by over 0.04 eV, or more than its own size.", "HSE06, a screened hybrid": {"k_mesh": "2×2×2, shifted off Γ", "spin": "It was run without spin.", "outcome": "The dopant mixes so strongly with the host's conduction band that its electrons are neither clearly free nor clearly bound, so they are given no number, Fermi level or mass.", "undoped_gap_eV": 1.091, "conduction_edge": {"note": "It isn't well defined, since the dopant spreads its weight over levels that lie well apart.", "split_between": [{"shift_eV": -0.354, "weight_percent": 33}, {"shift_eV": 0.006, "weight_percent": 37}, {"shift_eV": 0.199, "weight_percent": 28}]}, "valence_edge": {"shift_eV": -0.095, "weight_kept_percent": 97, "on_the_dopant_percent": 2.0}, "gap_between_the_cell's_filled_and_empty_bands_at_the_k_points_run_eV": 0.161, "next_valleys": [{"band": "conduction", "at": "L", "from_the_edge_when_undoped_eV": 0.427, "change_eV": null}], "conduction_band_at_the_level_that_one_electron_for_each_dopant_would_reach": {"slope_over_the_undoped_band's": 0.96, "at_each_pair_of_k_points": [1.01, 0.98, 0.92], "with_only_the_seven_nearest_put_down_to_the_array": 0.96, "with_the_array's_own_slowing": 0.97, "weight_kept_percent": 63, "on_the_dopant_percent": 4.4, "mostly_in_its_shell": "p", "on_the_replaced_atom_when_undoped_percent": 1.4}, "impurity_bands_in_the_gap": [{"range_at_its_few_k_points_eV": [0.41, 0.97], "on_the_dopant_percent": 12, "on_its_neighbours_percent": 42, "can_hold_electrons": 2}], "energies_looked_at_eV": [-1.2, 3.0], "notes": ["Its k-mesh is too coarse to give a wide band's mean level or filling, and may part one such band into several entries."]}, "r²SCAN, a meta-GGA": {"k_mesh": "6×6×6, shifted off Γ", "spin": "It was run without spin.", "outcome": "The dopant mixes so strongly with the host's conduction band that its electrons are neither clearly free nor clearly bound, so they are given no number, Fermi level or mass.", "undoped_gap_eV": 0.774, "conduction_edge": {"note": "It isn't well defined, since the dopant spreads its weight over levels that lie well apart.", "split_between": [{"shift_eV": -0.267, "weight_percent": 42}, {"shift_eV": 0.009, "weight_percent": 29}, {"shift_eV": 0.205, "weight_percent": 27}]}, "valence_edge": {"shift_eV": -0.099, "weight_kept_percent": 96, "on_the_dopant_percent": 2.1}, "gap_between_the_cell's_filled_and_empty_bands_at_the_k_points_run_eV": -0.081, "next_valleys": [{"band": "conduction", "at": "L", "from_the_edge_when_undoped_eV": 0.421, "change_eV": null}], "impurity_bands_in_the_gap": [{"mean_eV": 0.72, "range_eV": [0.23, 0.9], "filled_percent": 93, "on_the_dopant_percent": 12, "on_its_neighbours_percent": 43, "can_hold_electrons": 2}], "energies_looked_at_eV": [-1.1, 2.0], "notes": ["The cell's own gap is negative, as its filled and empty bands overlap."]}, "TASK, a meta-GGA made for band gaps": {"k_mesh": "6×6×6, shifted off Γ", "spin": "It was run without spin.", "outcome": "The dopant mixes so strongly with the host's conduction band that its electrons are neither clearly free nor clearly bound, so they are given no number, Fermi level or mass.", "undoped_gap_eV": 1.105, "conduction_edge": {"note": "It isn't well defined, since the dopant spreads its weight over levels that lie well apart.", "split_between": [{"shift_eV": -0.351, "weight_percent": 33}, {"shift_eV": -0.025, "weight_percent": 32}, {"shift_eV": 0.17, "weight_percent": 32}]}, "valence_edge": {"shift_eV": -0.102, "weight_kept_percent": 96, "on_the_dopant_percent": 2.1}, "gap_between_the_cell's_filled_and_empty_bands_at_the_k_points_run_eV": 0.001, "next_valleys": [{"band": "conduction", "at": "L", "from_the_edge_when_undoped_eV": 0.541, "change_eV": null}], "impurity_bands_in_the_gap": [{"mean_eV": 0.95, "range_eV": [0.47, 1.13], "filled_percent": 97, "on_the_dopant_percent": 12, "on_its_neighbours_percent": 45, "can_hold_electrons": 2}], "energies_looked_at_eV": [-1.1, 2.4]}, "LAK, a meta-GGA made for gaps and bonding": {"k_mesh": "6×6×6, shifted off Γ", "spin": "It was run without spin.", "outcome": "The dopant mixes so strongly with the host's conduction band that its electrons are neither clearly free nor clearly bound, so they are given no number, Fermi level or mass.", "undoped_gap_eV": 1.112, "conduction_edge": {"note": "It isn't well defined, since the dopant spreads its weight over levels that lie well apart.", "split_between": [{"shift_eV": -0.314, "weight_percent": 34}, {"shift_eV": -0.016, "weight_percent": 34}, {"shift_eV": 0.179, "weight_percent": 31}]}, "valence_edge": {"shift_eV": -0.093, "weight_kept_percent": 97, "on_the_dopant_percent": 2.0}, "gap_between_the_cell's_filled_and_empty_bands_at_the_k_points_run_eV": -0.015, "next_valleys": [{"band": "conduction", "at": "L", "from_the_edge_when_undoped_eV": 0.451, "change_eV": null}], "impurity_bands_in_the_gap": [{"mean_eV": 0.99, "range_eV": [0.53, 1.15], "filled_percent": 96, "on_the_dopant_percent": 13, "on_its_neighbours_percent": 45, "can_hold_electrons": 2}], "energies_looked_at_eV": [-1.1, 2.3], "notes": ["The cell's own gap is negative, as its filled and empty bands overlap."]}}, "run_times": ["PBEsol relaxation of a doped cell in VASP, 6 runs (64 atoms): 242 to 342 s each on 8 vCPUs (AMD EPYC, Intel Xeon).", "r²SCAN relaxation of a doped cell in VASP, 3 runs (64 atoms): 478 to 591 s each on 16 vCPUs (AMD EPYC).", "r²SCAN relaxation of a doped cell in VASP (64 atoms): 954 s on 32 vCPUs (AMD EPYC).", "r²SCAN bands of the doped cell in VASP (64 atoms): 544 s on 16 vCPUs (AMD EPYC).", "r²SCAN stress of the doped cell in VASP (64 atoms): 448 s on 16 vCPUs (AMD EPYC).", "r²SCAN stress of the undoped cell in VASP (64 atoms): 574 s on 16 vCPUs (AMD EPYC).", "r²SCAN bands of the undoped cell in VASP (64 atoms): 427 s on 16 vCPUs (Intel Xeon).", "TASK bands of the doped cell in VASP (64 atoms): 364 s on 16 vCPUs (AMD EPYC).", "TASK bands of the undoped cell in VASP (64 atoms): 346 s on 16 vCPUs (AMD EPYC).", "LAK bands of the doped cell in VASP (64 atoms): 702 s on 16 vCPUs (AMD EPYC).", "LAK bands of the undoped cell in VASP (64 atoms): 555 s on 16 vCPUs (AMD EPYC).", "HSE06 bands of the doped cell in VASP (64 atoms): 1,717 s on 32 vCPUs (AMD EPYC).", "HSE06 bands of the undoped cell in VASP (64 atoms): 912 s on 32 vCPUs (AMD EPYC)."]}